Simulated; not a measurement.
{"formula": "CaZn2Sb2", "space_group": "P-3m1", "property": "Raman spectrum", "method": {"name": "harmonic modes at Γ, from force constants by displacements in r²SCAN+rVV10, and Raman tensors by perturbation theory in r²SCAN, with Placzek's formula for a powder's areas at 532 nm and 300 K, off resonance", "program": "The DFT code, with our own scripts for the modes, their symmetries and their areas", "known_error": "In our tests on 40 insulators, half of 110 measured Raman lines were met within 1.4%, and nine in ten within 7%."}, "notes": ["Strongest means of largest area. Widths aren't calculated, and a narrow line may stand taller.", "Only a few kinds of bond are examined in naming a mode's motion, so it may also stretch others.", "The values leave out spin–orbit coupling.", "The remaining notes are on the crystal's structure and ground state.", "With spin–orbit coupling a gap in r²SCAN+rVV10 is usually too narrow, so it needn't be nearer the real one than the gap without."], "caution": "Some of these results are doubtful; see the notes after them.", "structure": {"cell": {"a": 4.42, "c": 7.413}, "sites": [["Ca", "1a", 0, 0, 0], ["Zn", "2d", "1/3", "2/3", 0.3684], ["Sb", "2d", "1/3", "2/3", 0.7422]], "relaxed_in": "r²SCAN+rVV10", "starting_structure": "a measured one from the Crystallography Open Database"}, "values": {"lines_allowed_by_symmetry": 4, "strongest_line_cm-1": null, "strongest_line_percent_of_area": null, "strongest_line_efficiency_1e-9_per_cm_per_sr": null, "total_efficiency_1e-9_per_cm_per_sr": null, "lines": [{"frequency_cm-1": 45, "symmetry": "Eg", "area_percent_of_strongest": null, "kinetic_energy_and_motion": "Sb 61%, Zn 39%"}, {"frequency_cm-1": 101, "symmetry": "A1g", "area_percent_of_strongest": null, "kinetic_energy_and_motion": "Zn 80%, Sb 20%"}, {"frequency_cm-1": 145, "symmetry": "A1g", "area_percent_of_strongest": null, "kinetic_energy_and_motion": "Sb 80%, Zn 20%; stretches Zn–Sb"}, {"frequency_cm-1": 174, "symmetry": "Eg", "area_percent_of_strongest": null, "kinetic_energy_and_motion": "Zn 61%, Sb 39%; stretches Zn–Sb"}], "optical_modes_by_where_symmetry_allows_them": {"Raman": "2A1g + 2Eg", "infrared": "2A2u + 2Eu"}, "mean_electronic_permittivity": null}, "ground_state": {"method": "r²SCAN+rVV10", "program": "dft", "energy_above_hull_meV_per_atom": 0, "magnetic_order": "none"}, "notes_on_the_results": {"notes": ["In r²SCAN+rVV10 the crystal has almost no gap, so any laser would be in resonance.", "In r²SCAN+rVV10 the least direct gap is only 0.16 eV, under our limit of 0.7 eV, below which a response of third order depends strongly on the gap, and may not be converged. So the lines' areas, the permittivity and any longitudinal frequency are unsettled, and nothing that rests on them counts as a value.", "Its lines under 50 cm⁻¹ aren't counted among the strongest, in the shares or in the efficiencies. They lie close to the laser's own line, and their areas go nearly as the inverse square of an unsure frequency. As calculated, and in percent of the strongest line above 50 cm⁻¹, the area is 1345 at 45 cm⁻¹.", "By the unsettled areas, the line of largest area above 50 cm⁻¹, at 174 cm⁻¹ and of symmetry Eg, has an efficiency of 5093 × 10⁻⁹ per cm and steradian, and 70% of the area of all the lines above 50 cm⁻¹. Together, they have 7245 × 10⁻⁹ per cm and steradian.", "With a least direct gap of only 0.16 eV in r²SCAN+rVV10, the Raman strengths are rough, and in our test a gap of 1.2 eV gave ZnO the wrong strongest line. They grow fast as a gap narrows, so any error in the gap shows in them, and a laser of 2.33 eV that is near the real gap, or above it, gives other strengths, by resonance.", "In its harmonic spectrum, by frozen waves, a mode at Γ or on the zone's boundary is too soft, beside the calculation's noise, to be sure of its frequency or that it's real.", "The remaining notes are on the crystal's structure and ground state.", "In r²SCAN+rVV10, a gap as narrow as this crystal's is often half the real one, or less."]}, "run_times": {"this_property": ["r²SCAN+rVV10 finite-difference Γ-point phonons with their ground state (5 atoms, 375 k-points): 20 s on 16 vCPUs (AMD EPYC).", "r²SCAN+rVV10 finite-difference Γ-point phonons with their ground state (5 atoms, 1,536 k-points): 61 s on 16 vCPUs (AMD EPYC).", "r²SCAN DFPT Raman tensors and χ⁽²⁾ with their ground state (5 atoms, 75 k-points, 2,048-point k-mesh for the density and further k-points of its own for the field's response): 4.5 min on 16 vCPUs (AMD EPYC).", "Together these used 94 vCPU-minutes."]}}